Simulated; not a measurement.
{"title": "On MgCl₂(10-14), one Mg atom takes 1 acac in exchange for the surface's halide", "sort": "ligand exchange", "process": "A model of a step in thermal atomic layer etching. Materials and reagents are varied systematically, so this pair needn't be a known or workable etch.", "surface": "MgCl₂(10-14). The reacting atom is one of the top Mg atoms, chosen for its low coordination. It starts with 5 Cl as neighbours, of which no Cl is terminal.", "notation": "Each energy is that of its equation's right side less the left, so it's negative where energy is released. What isn't in square brackets is a gas. acac is acetylacetonate.", "series": [{"series": "On chlorides, heavier halides and chlorinated surfaces, a metal atom takes 1 acac in exchange for the surface's halide", "what_changes": "the surface", "here": "MgCl₂(10-14)"}, {"series": "On the (10-14) face of a dichloride of the CdCl₂ type, a metal atom takes 1 acac in exchange for the surface's halide", "what_changes": "the compound", "here": "MgCl₂"}, {"series": "On MgCl₂(10-14), one Mg atom takes 1 of an anionic ligand in exchange for the surface's halide", "what_changes": "the ligand", "here": "acac"}, {"series": "On MgCl₂(10-14), one Mg atom takes one acac after another", "what_changes": "their number", "here": 1}], "method": {"slab": "The slab was cut from the crystal, at r²SCAN+rVV10's lattice, as a stoichiometric and nonpolar one whose ending the learned potential PET-MAD chose. Both its sides were relaxed in r²SCAN+rVV10 before its lowest atoms were held. For this record DFT relaxed all but the 18 held atoms of the slab's 72 (Mg₂₄Cl₄₈), in a periodic cell of 13.03 by 13.03 Å at 113° (1.56 nm²) that is 27.5 Å high.", "dft": "Plane-wave PAW DFT in our DFT code, with a cutoff of 570 eV (around which the plane waves fade out), the Γ point alone, Gaussian smearing of 0.02 eV and a dipole correction. Each gas is one molecule in a box, at the same cutoff. Structures were converged on r²SCAN+rVV10's own forces, to 0.03 eV/Å unless a doubt says otherwise, by our optimiser, in which a learned potential only chooses the next point. Each energy is then a single point with a search for lower electronic states, magnetic ones included. The values in HSE06-D3(BJ), rev-vdW-DF2, RPBE and ωB97M-V are such single points on r²SCAN+rVV10's structures, and not those methods' own minima or saddles. RPBE has no dispersion term, so can put a state that dispersion binds, as it does a large adsorbed molecule, far too high.", "search": "Each changed surface was searched with the potential PET-MAD-S 1.6, learned from r²SCAN without spin, with D3(BJ) added, in 144 to 480 relaxations from random starts, short hot dynamics, ligands placed anew and hops of anions. Only forms in which every ligand is whole and bonded to the reacting atom, and no other metal atom has moved by over 1.6 Å, were counted. Those counts include a deeper search, from new starts and with more moves of anions, for the surface without its Mg atom and 2 Cl. The vacancy was also searched without the limit on moves, which gained 0.1 eV at most. Molecules' shapes and spins were searched with the learned potential OrbMol-v2. DFT relaxed the lowest one or few of each, and its own lowest is given. A lower form may exist.", "crystal": "The bulk crystal is MgCl₂ in the space group R-3m, relaxed in r²SCAN+rVV10, with a 7×7×7 mesh of k-points."}, "known_errors": ["This sort missed our check against the temperatures at which chlorosilanes and TiCl₄ begin to etch fluoride powders, which tests only an order. Over 17 cases, the energy of an atom's whole removal from one flat face in r²SCAN+rVV10 put 28 of 38 like pairs (74%) in the measured order, where the mark was 75% and chance gives 50%. Those cases rest on seven slabs, and no other ligand or sort of surface was tested.", "A search with twice the effort and another seed led DFT to a form of one of the changed surfaces over 0.1 eV lower in 11 of 46 repeated cases (by up to 1.33 eV). Those repeats were made without any deeper search. On halides, slabs with 1.5 to 2.1 times the atoms changed 12 cases' energies by 0.076 eV on average (2.1% of their mean size), and by at most 0.22. VASP, on the same structures and where it found the same total moments, changed 26 cases' energies by 0.035 eV on average (1.3% of their mean size), and by at most 0.18. A finer k-mesh changed 24 cases' energies by 0.007 eV on average (0.2% of their mean size), and by at most 0.08.", "With two or more ligands on the atom, one search alone can miss a far lower form. ", "Molecules and crystals passed our check of the changes between like cases, against measured or tabulated enthalpies, which include the vibrations that these energies lack. r²SCAN+rVV10's mean errors, with their shares of the enthalpies' mean size, were 0.17 eV (5%) for 19 sublimations of halides, 0.10 eV (9%) for 13 gaseous dimers and adducts, 0.31 eV (33%) for 9 gas reactions that each exchange two to four F for Cl (half of it from InF₃ alone) and 0.33 eV (35%) for 4 reactions that form gaseous acetylacetonates. In the first two groups its values mostly lie above the enthalpies. On r²SCAN+rVV10's structures the four shares were 4, 8, 50 and 52% in HSE06-D3(BJ); 11, 10, 39 and 46% in rev-vdW-DF2; 43, 42, 41 and 53% in RPBE; 4, 5, 35 and 24% in ωB97M-V.", "Energies are electronic ones, extrapolated to no smearing, with no zero-point, thermal or entropy terms and no spin–orbit coupling. They hold for this slab and coverage, and the slab's size wasn't varied for this case.", "These are differences between minima. No barrier was calculated, nor any decomposition of the ligands, and each gas is the one written molecule, though some would condense or form larger ones."], "values": [{"quantity": "energy to take up the last ligand from its acid", "definition": "[the starting surface] + Hacac → [the surface with 1 acac on its Mg atom and 1 Cl fewer] + HCl", "eV": {"r²SCAN+rVV10": -0.13, "HSE06-D3(BJ)": -0.08, "rev-vdW-DF2": -0.09, "RPBE": 0.37, "ωB97M-V": -0.23}, "agreement": "The 4 methods with dispersion agree on the sign, and span 0.15 eV, or 115% of r²SCAN+rVV10's value. RPBE, without dispersion, has the opposite sign to r²SCAN+rVV10."}, {"quantity": "energy for the atom to leave with its ligands", "definition": "[the surface with 1 acac on its Mg atom and 1 Cl fewer] → [the surface without its Mg atom and 2 Cl] + MgCl(acac)", "eV": {"r²SCAN+rVV10": 2.83, "HSE06-D3(BJ)": 2.9, "rev-vdW-DF2": 2.53, "RPBE": 1.09, "ωB97M-V": 2.91}, "agreement": "The 4 methods with dispersion agree on the sign, and span 0.38 eV, or 13% of r²SCAN+rVV10's value. RPBE, without dispersion, has the same sign as r²SCAN+rVV10."}, {"quantity": "energy for the atom to leave as its plain halide", "definition": "[the starting surface] → [the surface without its Mg atom and 2 Cl] + MgCl₂", "eV": {"r²SCAN+rVV10": 3.39, "HSE06-D3(BJ)": 3.48, "rev-vdW-DF2": 3.07, "RPBE": 1.98, "ωB97M-V": 3.39}, "agreement": "The 4 methods with dispersion agree on the sign, and span 0.41 eV, or 12% of r²SCAN+rVV10's value. RPBE, without dispersion, has the same sign as r²SCAN+rVV10."}, {"quantity": "energy of the whole removal from this site", "definition": "[the starting surface] + Hacac → [the surface without its Mg atom and 2 Cl] + MgCl(acac) + HCl", "eV": {"r²SCAN+rVV10": 2.7, "HSE06-D3(BJ)": 2.82, "rev-vdW-DF2": 2.44, "RPBE": 1.46, "ωB97M-V": 2.68}, "agreement": "The 4 methods with dispersion agree on the sign, and span 0.38 eV, or 14% of r²SCAN+rVV10's value. RPBE, without dispersion, has the same sign as r²SCAN+rVV10."}, {"quantity": "energy of the whole removal from the bulk crystal", "definition": "[one Mg atom's share of the bulk crystal] + Hacac → MgCl(acac) + HCl", "eV": {"r²SCAN+rVV10": 2.02, "HSE06-D3(BJ)": 2.13, "rev-vdW-DF2": 1.79, "RPBE": 1.0, "ωB97M-V": 1.99}, "agreement": "The 4 methods with dispersion agree on the sign, and span 0.34 eV, or 17% of r²SCAN+rVV10's value. RPBE, without dispersion, has the same sign as r²SCAN+rVV10."}], "states": {"about": "All of these are r²SCAN+rVV10's, unless a key names another method. An atom's number is its place in the cell, and a bonded neighbour is any atom within about 1.3 times the sum of the covalent radii. A slab's gap and edges are those of the whole thin slab at its k-points, surface states and underside included, so they aren't the material's own. Where a molecule has no bound empty level, its LUMO is a state of its box. The dipole is the whole cell's, and is positive where its positive end is on top. Numbers differ from state to state. Positions are those of the reacting atom, its ligands and their bonded neighbours, or of the atoms around a vacancy, with the vacuum along +z.", "each": [{"state": "the starting surface", "formula": "Mg₂₄Cl₄₈", "bonded_neighbours_Å": {"Mg24": "Cl66 2.39, Cl61 2.39, Cl48 2.44, Cl58 2.56, Cl59 2.56"}, "bonds_that_tie_it_to_the_surface_Å": {"Mg24": [2.39, 2.39, 2.44, 2.56, 2.56]}, "bader_charges_e": {"Mg24": 1.74}, "gap_eV": {"r²SCAN+rVV10": 6.11, "HSE06-D3(BJ)": 6.69}, "band_edges_from_the_vacuum_eV": {"r²SCAN+rVV10": {"highest_filled": -7.84, "lowest_empty": -1.73}, "HSE06-D3(BJ)": {"highest_filled": -8.43, "lowest_empty": -1.74}}, "dipole_e_Å": 0.01, "positions_Å": "Mg24 9.83 1.74 13.87; Cl48 9.98 1.96 11.45; Cl58 9.31 4.24 13.98; Cl59 12.34 2.24 13.98; Cl61 10.53 -0.49 14.39; Cl66 7.51 1.51 14.39"}, {"state": "the surface with 1 acac on its Mg atom and 1 Cl fewer", "formula": "Mg₂₄C₅H₇O₂Cl₄₇", "other_starts_relaxed_by_dft_lie_higher_by_eV": [0.0, 0.3, 0.35], "bonded_neighbours_Å": {"Mg24": "O72 2.04, Cl61 2.41, Cl48 2.43, Cl58 2.49, Cl59 2.60"}, "bonds_that_tie_it_to_the_surface_Å": {"Mg24": [2.41, 2.43, 2.49, 2.6]}, "ligands'_bonds_to_metal_atoms_Å": ["acac: O72–Mg23 2.14, O72–Mg24 2.04, O78–Mg23 1.97"], "rise_from_its_starting_place_Å": 0.08, "bader_charges_e": {"Mg24": 1.75, "O72": -1.39, "O78": -1.3, "sum over the ligands": -0.89}, "gap_eV": {"r²SCAN+rVV10": 3.85, "HSE06-D3(BJ)": 4.69}, "band_edges_from_the_vacuum_eV": {"r²SCAN+rVV10": {"highest_filled": -6.23, "lowest_empty": -2.39}, "HSE06-D3(BJ)": {"highest_filled": -6.71, "lowest_empty": -2.02}}, "dipole_e_Å": 0.52, "positions_Å": "Mg23 7.05 3.91 14.30; Mg24 9.83 1.91 13.95; Cl48 9.97 1.99 11.52; Cl58 9.54 4.38 13.99; Cl59 12.41 2.29 13.99; Cl61 10.55 -0.36 14.38; O72 7.94 2.01 14.71; C73 7.43 1.33 15.72; C74 7.59 -0.15 15.70; C75 6.82 1.92 16.81; C76 6.73 3.31 17.07; C77 6.19 3.76 18.39; O78 7.05 4.21 16.24; H79 8.53 -0.42 16.20; H80 7.64 -0.53 14.69; H81 6.78 -0.63 16.24; H82 6.45 1.25 17.57; H83 5.14 4.03 18.25; H84 6.71 4.67 18.70; H85 6.25 3.00 19.16"}, {"state": "Hacac", "formula": "C₅H₈O₂", "bonded_neighbours_Å": {"H1": "O8 1.03"}, "bader_charges_e": {"H1": 0.65, "O8": -1.2}}, {"state": "HCl", "formula": "HCl", "bonded_neighbours_Å": {"H1": "Cl2 1.28"}, "bader_charges_e": {"H1": 0.29, "Cl2": -0.29}}, {"state": "the surface without its Mg atom and 2 Cl", "formula": "Mg₂₃Cl₄₆", "bonded_neighbours_Å": {"Cl46": "Mg20 2.39, Mg17 2.39", "Cl63": "Mg23 2.30, Mg17 2.50", "Cl57": "Mg15 2.29, Mg20 2.50", "Mg17": "Cl46 2.39, Cl63 2.50, Cl49 2.51, Cl56 2.58, Cl44 2.59, Cl32 2.61", "Mg23": "Cl63 2.30, Cl62 2.34, Cl56 2.39, Cl54 2.40", "Mg15": "Cl57 2.29, Cl59 2.34, Cl47 2.39, Cl58 2.40", "Cl56": "Mg23 2.39, Mg14 2.50, Mg17 2.58", "Mg14": "Cl44 2.46, Cl31 2.47, Cl40 2.47, Cl56 2.50, Cl41 2.53, Cl54 2.54"}, "gap_eV": {"r²SCAN+rVV10": 5.61, "HSE06-D3(BJ)": 6.21}, "dipole_e_Å": 0.23, "positions_Å": "Mg14 6.40 6.47 11.41; Mg15 13.34 -0.01 13.90; Mg17 9.42 4.27 11.63; Mg23 6.79 4.21 13.86; Cl46 9.98 1.95 11.47; Cl56 6.86 4.01 11.48; Cl57 12.39 2.07 14.11; Cl63 9.07 4.16 14.10"}, {"state": "MgCl(acac)", "formula": "MgC₅H₇O₂Cl", "other_starts_relaxed_by_dft_lie_higher_by_eV": [0.0], "bonded_neighbours_Å": {"Mg1": "O3 1.91, O9 1.91, Cl2 2.20"}, "bader_charges_e": {"Mg1": 1.74, "Cl2": -0.87, "O3": -1.33, "O9": -1.33}, "homo_lumo_gap_eV": {"r²SCAN+rVV10": 3.88, "HSE06-D3(BJ)": 4.7}, "positions_Å": "Mg1 8.08 10.36 8.01; Cl2 6.45 11.65 7.30; O3 9.14 10.35 9.60; C4 10.07 9.52 9.87; C5 10.76 9.72 11.19; C6 10.47 8.47 9.04; C7 9.91 8.18 7.79; C8 10.43 7.02 6.99; O9 8.96 8.84 7.25; H10 11.17 10.73 11.22; H11 10.02 9.66 11.99; H12 11.55 9.00 11.37; H13 11.27 7.83 9.38; H14 9.60 6.32 6.80; H15 10.76 7.38 6.02; H16 11.24 6.49 7.49"}, {"state": "MgCl₂", "formula": "MgCl₂", "bonded_neighbours_Å": {"Mg1": "Cl3 2.17, Cl2 2.17"}, "bader_charges_e": {"Mg1": 1.7, "Cl3": -0.85}}]}, "run_times": ["r²SCAN+rVV10 relaxation in our DFT code, with the learned potential PET-MAD choosing the steps, 7 runs (69 to 85 atoms): 32 to 66 s each on 16 vCPUs (AMD EPYC).", "r²SCAN+rVV10 single point in our DFT code, with a search for lower electronic states, 7 runs (69 to 85 atoms): 41 to 69 s each on 16 vCPUs (AMD EPYC).", "search for low forms with the learned potential PET-MAD and D3(BJ), 5 runs (69 to 85 atoms): 631 to 1,214 s each on 16 vCPUs (AMD EPYC, Intel Xeon).", "search for low forms with the learned potential PET-MAD and D3(BJ) (72 atoms): 711 s on 32 vCPUs (AMD EPYC).", "rev-vdW-DF2 single point in our DFT code, with a search for lower electronic states, 4 runs (69 to 85 atoms): 30 to 39 s each on 16 vCPUs (AMD EPYC).", "RPBE single point in our DFT code, with a search for lower electronic states, 4 runs (69 to 85 atoms): 20 to 27 s each on 16 vCPUs (AMD EPYC).", "HSE06-D3(BJ) single point in our DFT code, with a search for lower electronic states, 3 runs (69 to 72 atoms): 12 to 16 s each on one H200.", "ωB97M-V single point in our DFT code, with a search for lower electronic states, 4 runs (69 to 85 atoms): 26 to 34 s each on one H200.", "HSE06-D3(BJ) single point in our DFT code, with a search for lower electronic states (85 atoms): 16 s on one H100.", "search for a molecule's low forms with the learned potential OrbMol-v2, 4 runs (2 to 16 atoms): 8 to 105 s each on 8 vCPUs (AMD EPYC).", "r²SCAN+rVV10 relaxation of a molecule in our DFT code, with the learned potential OrbMol-v2 choosing the steps, 5 runs (2 to 16 atoms): 13 to 55 s each on 16 vCPUs (AMD EPYC).", "r²SCAN+rVV10 single point of a molecule in our DFT code, with a search for lower electronic states, 3 runs (2 to 15 atoms): 36 to 48 s each on 8 vCPUs (AMD EPYC).", "rev-vdW-DF2 single point of a molecule in our DFT code, with a search for lower electronic states, 4 runs (2 to 16 atoms): 21 to 36 s each on 8 vCPUs (AMD EPYC).", "RPBE single point of a molecule in our DFT code, with a search for lower electronic states, 4 runs (2 to 16 atoms): 9 to 18 s each on 8 vCPUs (AMD EPYC).", "HSE06-D3(BJ) single point of a molecule in our DFT code, with a search for lower electronic states, 2 runs (15 to 16 atoms): 13 to 19 s each on one H200.", "ωB97M-V single point of a molecule in our DFT code, with a search for lower electronic states (15 atoms): 21 s on one H200.", "HSE06-D3(BJ) single point of a molecule in our DFT code, with a search for lower electronic states, 2 runs (2 to 3 atoms): 17 to 25 s each on 8 vCPUs (AMD EPYC).", "ωB97M-V single point of a molecule in our DFT code, with a search for lower electronic states, 2 runs (2 to 3 atoms): 52 to 60 s each on 8 vCPUs (AMD EPYC).", "a run of our DFT code that needed more memory, 2 runs (16 atoms): 43 to 45 s each on 8 vCPUs (AMD EPYC).", "r²SCAN+rVV10 single point of a molecule in our DFT code, with a search for lower electronic states, 2 runs (16 atoms): 34 to 45 s each on 16 vCPUs (AMD EPYC).", "ωB97M-V single point of a molecule in our DFT code, with a search for lower electronic states (16 atoms): 23 s on one H100.", "r²SCAN+rVV10 single point of the bulk crystal in our DFT code, with a search for lower electronic states (3 atoms): 4 s on 16 vCPUs (AMD EPYC).", "rev-vdW-DF2 single point of the bulk crystal in our DFT code, with a search for lower electronic states (3 atoms): 4 s on 16 vCPUs (AMD EPYC).", "RPBE single point of the bulk crystal in our DFT code, with a search for lower electronic states (3 atoms): 4 s on 16 vCPUs (AMD EPYC).", "HSE06-D3(BJ) single point of the bulk crystal in our DFT code, with a search for lower electronic states (3 atoms): 69 s on 16 vCPUs (AMD EPYC).", "ωB97M-V single point of the bulk crystal in our DFT code, with a search for lower electronic states (3 atoms): 16 s on one H200."]}